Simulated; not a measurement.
{"formula": "Ni", "space_group": "P6_3/mmc", "property": "relaxed structure and formation energy", "method": {"name": "r²SCAN", "program": "dft", "known_error": "On elements in our tests, it missed measured volumes by 1.5% on average. Its competing phases and elements may have used one too. Put on one zero, their energies agreed within 0.13 meV per atom in nine of ten, but about one magnetic run in fifty ended in another state."}, "notes": ["A learned potential took the relaxation's first steps, and DFT finished it. No distortion of lower symmetry was looked for, except any that an order of spins or orbitals brings, so the crystal may be unstable against one.", "The hull is built from a list of measured and predicted phases of these elements, in the same method. Most of those were relaxed by a learned potential and then loosely by DFT, which in a few left the potential's cell as it was.", "In our tests the cohesive energies of 22 transition metals missed by 0.4 eV per atom on average, and a compound carries its elements' errors in proportion.", "The states at the Fermi level are averaged over about 0.1 eV.", "A label such as Ni1 counts that element's sites, in the structure's order.", "A crystal with this formula and space group has been made, but this one began from another, predicted structure, and needn't have the same arrangement of atoms.", "r²SCAN can give a metal moments that are too large, or that the real one lacks, and can choose the wrong order."], "structure": {"cell": {"a": 2.458, "c": 8.069}, "sites": [["Ni", "2a", 0, 0, 0], ["Ni", "2c", "1/3", "2/3", 0.25]], "relaxed_in": "r²SCAN", "before_relaxation": {"source": "a calculated one from the Alexandria database", "space_group": "P6_3/mmc", "cell": {"a": 2.487, "c": 8.138}, "sites": [["Ni", "2a", 0, 0, 0], ["Ni", "2c", "1/3", "2/3", 0.25]]}}, "values": {"formation_energy_eV_per_atom": 0.017, "energy_above_hull_meV_per_atom": 17, "cohesive_energy_eV_per_atom": 4.64, "band_gap_eV": 0.0, "states_at_fermi_level_per_eV_per_atom": 1.3, "unenhanced_sommerfeld_coefficient_mJ_per_K2_per_mol_of_atoms": 3.07, "density_g_per_cm3": 9.24, "volume_Å3_per_atom": 10.55, "magnetic_order": "ferromagnetic", "kind_of_order_is_decided_in_this_method": true, "net_moment_μB_per_formula_unit": 0.73, "dimensions_of_bonding": 3, "is_polar": false, "nearest_neighbours_Å": {"Ni–Ni": 2.46}, "neighbours": {"Ni1": "12 Ni (6 at 2.46 and 6 at 2.47 Å) [cuboctahedron]", "Ni2": "12 Ni (6 at 2.46 and 6 at 2.47 Å) [anticuboctahedron]"}}, "measured": ["Measured on Ni (Fm-3m): Sommerfeld coefficient 7.05 mJ/(K²·mol of atoms) (heat capacity).", "Measured on Ni (Fm-3m): Sommerfeld coefficient 7 mJ/(K²·mol of atoms) (low-temperature calorimetry).", "Measured on Ni (phase not stated): band gap 0 eV (a metal, no gap).", "Measured on Ni (Fm-3m): band gap 0 eV (a metal, no gap).", "Measured on Ni (Fm-3m): cohesive energy 4.46 eV per atom.", "Measured on Ni (Fm-3m): cohesive energy 4.44 eV per atom (0 K).", "Measured on Ni (α): cohesive energy 4.38 eV per atom.", "Measured on Ni (Fm-3m): density 8.9 g/cm³ (fibre).", "Measured on Ni (Fm-3m): density 8.902 g/cm³ (99.95% pure).", "Measured on Ni (Fm-3m): density 8890 kg/m³ (298 K, 99.6% pure).", "Measured on Ni (Fm-3m): saturation moment per atom 0.616 μB.", "Measured on Ni (Fm-3m): saturation moment per atom 0.616 μB (extrapolated to 0 K).", "Measured on Ni (Fm-3m): saturation moment per atom 0.606 μB (extrapolated to 0 K).", "Measured on Ni (Fm-3m): volume 10.94 Å³/atom (diffraction).", "Measured on Ni (Fm-3m): volume 10.94 Å³/atom (293 K, diffraction)."], "notes_on_the_results": {"notes": ["The formation energy is relative to ferromagnetic fcc Ni.", "Another structure of this formula, a measured one (COD 9013024) in space group Fm-3m, lies 17 meV per atom below the crystal. That structure has a formation energy of 0.000 eV per atom and 10.5 Å³ per atom, and is listed with 1 atom in its primitive cell. On its own mesh of k-points, that structure's gap is zero in r²SCAN."]}, "run_times": {"relaxation_and_ground_state": ["The learned potential PET-OMat, first guess at the structure, which DFT may not use (4 atoms): 12 s on 4 vCPUs (AMD EPYC).", "r²SCAN single point, 8 runs: from 6 s (4 atoms, 243 k-points, spin-polarised) to 21 s (8 atoms, 490 k-points, spin-polarised, light settings) on 4 vCPUs (AMD EPYC), summing to 93 s.", "r²SCAN single point (16 atoms, 240 k-points, spin-polarised, light settings): 14 s on 16 vCPUs (AMD EPYC).", "r²SCAN relaxation, 2 runs (4 atoms, 1,125 k-points, spin-polarised): 15 s (5 steps) and 30 s (6 steps) on 4 vCPUs (AMD EPYC).", "r²SCAN relaxation, 2 runs (4 atoms, spin-polarised): 19 s (6,561 k-points, 8 steps) and 41 s (5,832 k-points, 5 steps) on 16 vCPUs (AMD EPYC).", "r²SCAN single point, 2 runs (4 atoms, 980 k-points, spin-polarised, light settings): 16 to 90 s each on 4 vCPUs (AMD EPYC).", "r²SCAN single point with band energies (4 atoms, 6,561 k-points, bands at 387 k-points, spin-polarised): 14 s on 16 vCPUs (AMD EPYC).", "Together these used 41 vCPU-minutes."]}}